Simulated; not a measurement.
{"material": "amorphous As₁₄Sn₁₁Te₇₅", "family": "selector and phase-change alloys", "design": {"base": "Te", "second": "As", "second_percent": 14, "third": "Sn", "third_percent": 11, "fourth": null, "fourth_percent": 0}, "nominal_atomic_percent": {"As": 14.0, "Sn": 11.0, "Te": 75.0}, "method": "One cell of this glass, which learned potentials quenched from the melt and DFT then relaxed. One cell's values scatter about the glass's. The melts were cooled under a load, which was chosen to bring six trial glasses near their measured densities. So fast a quench leaves more disorder than a real glass has, and the composition may really crystallise or unmix. VASP then calculated the cells in r²SCAN+rVV10 at one k-point, without spin. A cell counts as relaxed if no force is over 0.15 eV/Å. A learned potential proposes how the ions follow a strain or a field, and directions in which it slides are pinned. That can leave one cell's modulus a fifth too high. The moduli are Voigt's averages, an upper bound. Neighbours are counted within 0.4 Å of the sum of their covalent radii but not across four-membered rings, and their means are over the atoms. The mean bond length averages each kind of bond's median. The formation energy is from the elements' crystals and molecules, whose runs had their own cutoff and k-meshes, with no correction. The electrons' responses are plain r²SCAN's. The spectrum is of independent electrons on a finer mesh, with the empty bands raised by HSE06's shift. Tauc's line is fitted where α is 100,000 to 400,000 per cm. The index is at 1550 nm, from that spectrum alone. The index leaves out the defects' absorption, below the Tauc gap or under 0.25 eV in r²SCAN. A nearly gapless cell's index can be a fifth from the others'.", "check_against_measurements": {"summary": "Against measurements on chalcogenide films and glasses, this method's mean error, and its root-mean-square error in a change, were: density 3% low and 4% (32 cases, and 1 with no value); Young's modulus 14% low and 20% (32 cases); index 7% high and 11% (18 cases); dielectric constant κ 4% high and 24% (8 cases, and 2 with no value); Tauc gap 22% low and 29% (27 cases). Over amorphous materials of all sorts, they were 1% high and 2% for 50 bond lengths, and 1% high and 13% for 53 coordination numbers. Between like materials the Tauc gap did no better than predicting no change. There were too few cases to judge dielectric constant κ. No formation energy or thermal conductivity was compared.", "properties": {"density": {"bar": "met", "least_change_taken_as_resolved": "10%"}, "Young's modulus": {"bar": "missed, with an error in a change of 20%, against a bar of 13% and 44% for predicting no change", "least_change_taken_as_resolved": "22%"}, "refractive index": {"bar": "missed, with an error in a change of 11%, against a bar of 3.5% and 22% for predicting no change", "least_change_taken_as_resolved": "13%"}, "mean bond length": {"bar": "missed, with an error in a change of 2.7% among films, against a bar of 2% and 22% for predicting no change", "least_change_taken_as_resolved": "4%"}, "mean coordination number": {"bar": "missed, with an error in a change of 13% (15% among films), against a bar of 10% and 69% for predicting no change", "least_change_taken_as_resolved": "17%"}}, "failed": {"Tauc gap, between like materials": "an error in a change of 29%, against a bar of 9% and 24% for predicting no change"}}, "atoms_in_the_cell": {"As": 14, "Sn": 11, "Te": 75}, "density_g_per_cm3": 5.73, "youngs_modulus_gpa": 21.941, "mean_coordination": 2.66, "mean_bond_length_angstrom": 2.83, "formation_energy_ev_per_atom": 0.059, "bulk_modulus_gpa": 17.513, "shear_modulus_gpa": 8.496, "failures": [], "structure_from_the_learned_potential": {"cubic_cell_side_angstrom": 14.905, "positions_angstrom": {"As": [[0.179, 11.177, 14.327], [13.009, 6.044, 3.192], [0.757, 7.916, 12.264], [3.596, 14.586, 11.273], [11.863, 12.122, 9.048], [3.938, 2.573, 13.927], [10.829, 3.161, 10.392], [9.559, 12.084, 10.178], [5.016, 5.239, 3.308], [3.408, 8.485, 4.913], [6.186, 5.233, 1.1], [11.105, 6.841, 1.803], [14.8, 14.081, 5.104], [2.807, 8.496, 11.019]], "Sn": [[12.908, 5.453, 6.821], [10.307, 8.402, 9.77], [7.028, 7.286, 6.544], [1.486, 11.941, 8.619], [1.646, 6.084, 0.912], [12.812, 4.921, 13.883], [2.618, 11.951, 4.632], [10.41, 1.726, 6.849], [3.939, 0.555, 7.168], [4.907, 9.444, 8.11], [7.162, 2.11, 9.123]], "Te": [[5.029, 14.278, 13.57], [14.7, 8.278, 2.401], [4.677, 1.534, 2.353], [13.459, 13.422, 10.607], [4.115, 12.12, 7.024], [12.67, 2.952, 8.321], [8.626, 10.457, 8.338], [12.174, 1.071, 13.921], [2.974, 11.855, 11.238], [8.771, 6.183, 12.666], [14.338, 10.194, 11.987], [2.018, 8.981, 8.459], [4.673, 3.407, 7.844], [8.674, 11.886, 1.184], [14.121, 6.817, 9.355], [0.597, 4.963, 5.344], [4.255, 5.164, 14.194], [0.761, 4.94, 13.006], [7.495, 13.782, 12.071], [12.558, 1.854, 4.145], [4.126, 7.615, 2.56], [9.794, 1.012, 2.574], [13.951, 4.206, 1.629], [5.515, 11.578, 1.761], [1.338, 2.331, 14.179], [6.924, 0.584, 5.802], [5.438, 11.063, 13.961], [6.977, 3.392, 11.703], [1.407, 0.465, 8.759], [11.937, 6.254, 10.974], [2.342, 5.058, 8.521], [5.491, 10.809, 10.576], [8.734, 4.228, 7.595], [2.894, 3.611, 2.886], [10.421, 10.493, 11.997], [7.992, 6.154, 3.954], [12.048, 9.202, 6.159], [8.653, 8.373, 14.381], [11.204, 4.23, 4.564], [10.373, 7.123, 6.98], [7.824, 14.126, 3.264], [9.37, 2.31, 13.03], [4.141, 6.299, 6.18], [8.912, 14.112, 14.426], [1.282, 2.824, 10.309], [13.011, 2.282, 11.601], [2.455, 14.432, 0.321], [0.758, 8.098, 5.043], [0.012, 11.423, 5.453], [9.772, 0.797, 9.665], [6.84, 9.906, 5.215], [7.484, 3.629, 5.161], [14.849, 2.267, 5.747], [13.103, 9.676, 8.774], [8.069, 13.205, 7.136], [10.145, 12.98, 5.301], [4.091, 2.692, 11.258], [3.882, 6.138, 10.647], [12.195, 13.785, 7.023], [12.736, 10.988, 0.701], [8.018, 9.106, 2.853], [14.407, 14.33, 2.5], [2.415, 8.541, 14.201], [0.45, 13.664, 13.475], [10.865, 9.145, 3.1], [7.086, 2.813, 1.354], [5.868, 8.319, 14.092], [2.377, 14.755, 4.333], [11.831, 13.39, 1.983], [5.569, 14.408, 9.535], [2.754, 10.801, 2.125], [9.732, 4.083, 0.208], [7.719, 7.347, 10.373], [12.531, 7.742, 14.696], [11.438, 13.417, 12.764]]}}, "structure_relaxed_by_dft": {"cubic_cell_side_angstrom": 15.119, "positions_angstrom": {"As": [[0.316, 11.383, 14.697], [13.153, 5.779, 3.087], [0.325, 8.056, 12.788], [3.881, 14.772, 11.504], [11.88, 12.433, 9.131], [4.002, 2.784, 13.987], [10.921, 3.081, 10.557], [9.54, 12.359, 10.248], [5.495, 5.853, 3.125], [3.687, 8.817, 4.772], [6.36, 5.367, 0.844], [11.224, 6.725, 1.788], [0.191, 14.465, 5.619], [2.265, 8.856, 11.494]], "Sn": [[13.027, 5.504, 7.194], [10.099, 8.595, 9.858], [7.144, 7.194, 6.64], [2.189, 12.148, 8.61], [1.156, 5.37, 0.863], [12.775, 5.009, 13.771], [3.029, 12.283, 4.899], [10.506, 1.574, 6.99], [4.161, 0.279, 7.423], [4.681, 8.851, 8.584], [7.125, 2.158, 9.239]], "Te": [[5.191, 14.486, 13.829], [0.223, 7.976, 1.952], [4.117, 2.116, 2.138], [13.516, 13.803, 10.623], [4.694, 12.04, 7.218], [12.737, 2.923, 8.526], [8.813, 10.75, 8.304], [11.802, 1.022, 14.2], [3.113, 12.136, 11.431], [8.758, 6.235, 12.776], [14.469, 10.543, 12.406], [1.797, 9.31, 8.386], [4.738, 3.089, 7.92], [9.001, 11.411, 1.193], [14.056, 6.847, 9.665], [0.502, 5.103, 5.632], [4.12, 5.36, 14.53], [0.788, 5.032, 13.088], [7.748, 14.16, 12.446], [12.757, 1.841, 4.248], [4.748, 8.255, 2.401], [10.266, 1.571, 2.469], [13.757, 3.884, 1.37], [6.145, 11.896, 1.828], [1.419, 2.349, 14.24], [6.57, 0.149, 5.105], [5.653, 11.13, 14.28], [6.941, 3.546, 11.735], [1.562, 14.957, 8.813], [11.745, 6.449, 11.189], [2.179, 5.502, 8.792], [5.402, 10.623, 10.954], [8.7, 3.997, 7.494], [2.61, 4.192, 3.154], [10.383, 10.721, 12.058], [8.082, 5.968, 4.003], [12.319, 9.226, 6.443], [9.154, 8.488, 14.505], [11.495, 4.354, 4.718], [10.55, 7.194, 7.135], [8.114, 14.908, 2.716], [9.039, 2.139, 13.24], [4.25, 6.613, 6.099], [9.281, 13.856, 14.938], [1.252, 3.329, 10.265], [12.994, 2.249, 12.056], [2.387, 14.757, 0.182], [1.089, 8.246, 4.533], [0.446, 11.838, 5.996], [9.847, 0.78, 9.771], [7.245, 9.85, 5.371], [7.457, 3.366, 4.954], [15.009, 2.462, 6.109], [13.06, 9.952, 9.063], [8.183, 13.542, 6.836], [10.269, 13.087, 5.072], [3.994, 2.925, 11.28], [3.821, 6.791, 10.711], [12.256, 13.864, 6.866], [13.385, 10.967, 1.304], [8.205, 8.973, 2.926], [14.741, 14.666, 2.962], [2.478, 8.731, 14.137], [0.121, 13.899, 14.004], [11.016, 8.869, 3.344], [6.789, 2.876, 1.702], [6.338, 8.456, 14.388], [2.617, 0.019, 4.753], [12.396, 13.427, 2.151], [5.97, 14.498, 9.894], [3.101, 11.463, 2.302], [10.012, 4.267, 14.834], [7.538, 7.507, 10.431], [12.531, 7.752, 14.884], [11.617, 13.439, 12.9]]}}, "run_times": ["melt and quench on a learned NEP in LAMMPS, and an anneal on PET-MAD-S 1.6, 6 runs (100 atoms): 632 to 1,058 s each on 4 vCPUs (AMD EPYC, Intel Xeon).", "r²SCAN+rVV10 relaxation in VASP, 6 runs (100 atoms): 963 to 3,033 s each on 16 vCPUs (AMD EPYC, Intel Xeon).", "a step, with no result, 4 runs: 66 to 129 s each on 16 vCPUs (AMD EPYC, Intel Xeon).", "r²SCAN+rVV10 elastic constants in VASP, 6 runs (100 atoms): 1,378 to 2,094 s each on 16 vCPUs (AMD EPYC).", "HSE06 levels in VASP, 4 runs (100 atoms): 167 to 232 s each on 16 vCPUs (Intel Xeon).", "r²SCAN optical spectrum in VASP, 4 runs (100 atoms): 672 to 894 s each on 16 vCPUs (AMD EPYC)."]}